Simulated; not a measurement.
{"formula": "C4H10I3NOPb", "space_group": "P2_12_12_1", "property": "refractive index and optical absorption", "method": {"name": "r²SCAN with spin–orbit coupling, by independent particles, with the shift that would give HSE06's gap without the coupling, and without excitons, local fields or phonons", "program": "dft", "known_error": "In our tests it missed 15 measured gaps of compounds of Tl, Pb or Bi by 0.4 eV on average, mostly too low, and eight refractive indices were 4% too high."}, "notes": ["Each transition is smeared by 0.1 eV, which limits how well an onset is placed.", "Local fields would lower the index and the absorption most for light polarised perpendicular to its chains.", "If this is a halide perovskite, its gap with the coupling is far too narrow: in our tests by 0.5 eV with germanium, and in static cubic cells by 1.1 to 2.1 with tin and 1.5 with lead.", "The remaining notes are on the crystal's structure and ground state.", "The gap in r²SCAN+rVV10 is typically 20 to 30% too narrow, by our tests.", "With spin–orbit coupling a gap in r²SCAN+rVV10 is usually too narrow, so it needn't be nearer the real one than the gap without."], "caution": "The crystal's structure or ground state is in some doubt; see the notes after the results.", "values": {"refractive_index_at_long_wavelengths": 2.09, "electronic_permittivity": 4.37, "refractive_index_at_589_nm": 2.23, "refractive_index_at_589_nm_by_polarisation": {"along a": 2.32, "along b": 2.25, "along c": 2.13}, "birefringence_at_long_wavelengths": 0.135, "birefringence_at_589_nm": 0.193, "abbe_number": 8.6, "onset_of_direct_absorption_at_1_per_μm_eV": 3.19, "onset_above_band_gap_eV": 0.14, "onset_of_direct_absorption_at_10_per_μm_eV": 3.2, "direct_absorption_at_589_nm_per_μm": 0, "efficiency_of_an_ideal_solar_cell_0.5_μm_thick_by_direct_absorption_percent": 2.7}, "structure": {"cell": {"a": 8.175, "b": 8.691, "c": 16.327}, "sites": [["N", "4a", 0.2353, 0.1957, 0.3762], ["H", "4a", 0.0058, 0.2126, 0.318], ["H", "4a", 0.0195, 0.7936, 0.9152], ["H", "4a", 0.0534, 0.897, 0.8225], ["H", "4a", 0.0744, 0.1438, 0.7081], ["H", "4a", 0.0845, 0.547, 0.8455], ["H", "4a", 0.1169, 0.3569, 0.1961], ["H", "4a", 0.158, 0.1063, 0.2638], ["H", "4a", 0.1526, 0.4565, 0.2895], ["H", "4a", 0.2063, 0.2814, 0.4174], ["H", "4a", 0.2112, 0.0921, 0.4044], ["Pb", "4a", 0.0551, 0.7418, 0.521], ["C", "4a", 0.0544, 0.6489, 0.8086], ["C", "4a", 0.0856, 0.794, 0.8573], ["C", "4a", 0.1342, 0.2095, 0.3], ["C", "4a", 0.1832, 0.353, 0.2539], ["O", "4a", 0.147, 0.6474, 0.7349], ["I", "4a", 0.1686, 0.0038, 0.0776], ["I", "4a", 0.172, 0.5287, 0.0403], ["I", "4a", 0.2364, 0.7847, 0.3515]], "relaxed_in": "r²SCAN+rVV10", "starting_structure": "a measured one from the Crystallography Open Database"}, "ground_state": {"method": "r²SCAN+rVV10", "program": "dft", "energy_above_hull_meV_per_atom": 119, "magnetic_order": "none"}, "notes_on_the_results": {"notes": ["Every transition is moved up by 0.40 eV, which without the coupling would make the least direct gap 4.11 eV, as in HSE06. The coupling narrows r²SCAN's least direct gap by 0.92 eV, to 2.79 eV, which the shift makes 3.19 eV. It narrows r²SCAN's band gap by 0.77 eV, and the same change turns the 3.83 eV in HSE06 into 3.05 eV.", "Up to 10 eV, the mean ε₂, smoothed by 0.1 eV, has peaks of 4.3 at 3.7 eV, 5.3 at 5.0 eV and 3.4 at 7.7 eV.", "Sunlight (AM1.5G) offers 1.6 mA/cm² above the band gap of 3.05 eV, of which a film 500 nm thick on a mirror, with no reflection at its front, absorbs 1.1 by direct transitions. With only the radiative loss of a perfect absorber with that gap, a film's efficiency would be 2.7%.", "Without the coupling, by the same functional and shift, absorption would reach 1 per μm at 4.11 eV, which is 0.28 eV above its band gap of 3.83 eV; the index at 589 nm would be 2.14; the Abbe number would be 14.5; a film's efficiency would be 0.0%.", "The remaining notes are on the crystal's structure and ground state.", "The ground state's band edges weren't searched for again with spin–orbit coupling, so its gap with that may be too wide."]}, "run_times": {"this_property": ["r²SCAN single point, 2 runs (80 atoms): 19 s (8 k-points) and 51 s (48 k-points) on 16 vCPUs (Intel Xeon).", "r²SCAN single point with band energies, 3 runs (80 atoms, 8 k-points): from 26 s (bands at 28 k-points) to 74 s (bands at 20 k-points) on 16 vCPUs, summing to 2.3 min.", "HSE06 single point with band energies (80 atoms, 4 k-points, bands at 9 k-points): 67 s on 32 vCPUs (AMD EPYC).", "r²SCAN+SOC single point with band energies (80 atoms, 8 k-points, with a search for the band edges over many further k-points): 2.0 min on 16 vCPUs (Intel Xeon).", "r²SCAN+SOC single point with independent-particle optics (80 atoms, 18 k-points, 144-point k-mesh for the optics, 894 bands): 30 min on 16 vCPUs (Intel Xeon).", "r²SCAN single point with independent-particle optics, 2 runs (80 atoms, 18 k-points, 447 bands): 2.3 min (k·p interpolation between the k-points) and 5.8 min (144-point k-mesh for the optics) on 16 vCPUs (Intel Xeon).", "Together these used 12 vCPU-hours."]}}